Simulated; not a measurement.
{"formula": "Y", "space_group": "Fm-3m", "property": "relaxed structure and formation energy", "method": {"name": "r²SCAN", "program": "dft", "known_error": "On elements in our tests, it missed measured volumes by 1.5% on average. Its competing phases and elements may have used any of our builds. Put on one zero, their energies agreed within 0.13 meV per atom in nine of ten, but about one magnetic run in fifty ended in another state."}, "notes": ["A learned potential took the relaxation's first steps, and DFT finished it. No distortion of lower symmetry was looked for, except any that an order of spins or orbitals brings, so the crystal may be unstable against one.", "The hull is built from a list of measured and predicted phases of these elements, in the same method. Most of those were relaxed by a learned potential and then loosely by DFT, which in a few left the potential's cell as it was.", "In our tests the cohesive energies of 22 transition metals missed by 0.4 eV per atom on average, and a compound carries its elements' errors in proportion.", "The states at the Fermi level are averaged over about 0.1 eV.", "A real form can lie above another if it is made at high pressure or temperature. DFT can also misrank two forms, as r²SCAN puts rutile above anatase, and hcp Co above bcc."], "values": {"formation_energy_eV_per_atom": 0.087, "energy_above_hull_meV_per_atom": 87, "cohesive_energy_eV_per_atom": 4.03, "band_gap_eV": 0.0, "states_at_fermi_level_per_eV_per_atom": 1.64, "unenhanced_sommerfeld_coefficient_mJ_per_K2_per_mol_of_atoms": 3.88, "density_g_per_cm3": 4.45, "volume_Å3_per_atom": 33.16, "magnetic_order": "none", "dimensions_of_bonding": 3, "is_polar": false, "nearest_neighbours_Å": {"Y–Y": 3.61}, "neighbours": {"Y": "12 Y at 3.61 Å [cuboctahedron]"}}, "measured": ["Measured on Y (P63/mmc): Sommerfeld coefficient 8.2 mJ/(K²·mol of atoms).", "Measured on Y (P63/mmc): Sommerfeld coefficient 8 mJ/(K²·mol of atoms).", "Measured on Y (P63/mmc): Sommerfeld coefficient 8.37 mJ/(K²·mol of atoms).", "Measured on Y (α, P63/mmc): band gap 0 eV (a metal, no gap).", "Measured on Y (phase not stated): band gap 0 eV (metallic, no gap).", "Measured on Y (P63/mmc): cohesive energy 4.47 eV per atom (heat of atomization).", "Measured on Y (P63/mmc): cohesive energy 422 kJ/mol (sublimation enthalpy).", "Measured on Y (hcp, P63/mmc): density 4.47 g/cm³ (298 K).", "Measured on Y (α, P63/mmc): density 4.5 g/cm³ (300 K).", "Measured on Y (phase not stated): density 4.4689 g/cm³ (hexagonal).", "Measured on Y (P63/mmc): volume 33.79 Å³/atom (diffraction).", "Measured on Y (P63/mmc): volume 33.18 Å³/atom (diffraction)."], "structure": {"cell": {"a": 5.1}, "sites": [["Y", "4a", 0, 0, 0]], "relaxed_in": "r²SCAN", "before_relaxation": {"source": "a calculated one from the Open Quantum Materials Database", "space_group": "Fm-3m", "cell": {"a": 5.051}, "sites": [["Y", "4a", 0, 0, 0]]}}, "notes_on_the_results": {"notes": ["The formation energy is relative to hcp Y (ferromagnetic in r²SCAN, unlike the real metal; the moments lower that metal by about 40 meV per Y atom).", "Another structure of this formula, a measured one (COD 9010984) in space group P6_3/mmc, lies 87 meV per atom below the crystal. That structure has a formation energy of 0.000 eV per atom and 33.7 Å³ per atom, and is listed with 2 atoms in its primitive cell. On its own mesh of k-points, that structure's gap is zero in r²SCAN.", "The relaxed crystal is itself among the listed phases, one from the Materials Project, and the Materials Project or the COD lists a sample in its space group.", "No lower state came from starting with parallel or opposed spins."]}, "run_times": {"relaxation_and_ground_state": ["The learned potential PET-MAD, first guess at the structure, which DFT may not use (1 atom): 12 s on 4 vCPUs (AMD EPYC).", "r²SCAN single point, 5 runs: from 3 s (1 atom, 12×12×12 k-mesh, light settings) to 7 s (2 atoms, 864 k-points, spin-polarised, light settings) on 4 vCPUs (Intel Xeon), summing to 26 s.", "r²SCAN relaxation, 2 runs (1 atom, 4 steps): 6 s (18×18×18 k-mesh) and 8 s (14×14×14 k-mesh) on 4 vCPUs (Intel Xeon).", "r²SCAN single point with band energies (1 atom, 11×11×11 k-mesh, bands at 199 k-points): 7 s on 4 vCPUs (Intel Xeon).", "Together these used 3.9 vCPU-minutes."]}}